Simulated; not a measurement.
{"formula": "LaB6", "space_group": "Pm-3m", "property": "relaxed structure and ground state", "method": {"name": "vdW-DF2", "program": "VASP 6.6.1", "in_general": "The crystal is relaxed with density functional theory in VASP, a plane-wave PAW code, using vdW-DF2, a nonlocal van der Waals functional, with spin. DFT starts from a learned potential's guess (PET-MAD or PET-OMat) where that lies near the starting structure, and from the starting structure too where the guess goes far. A few collinear magnetic orders are tried wherever a moment survives, and the relaxation keeps the starting symmetry unless such an order lowers it. All this is at 0 K, for perfectly ordered crystals, without zero-point energy, spin–orbit coupling or a Hubbard U. VASP gives the energies, forces and stresses, and our own optimiser moves the atoms and the cell, with the stress corrected for the finite cutoff."}, "values": {"volume_Å3_per_atom": 10.54, "density_g_per_cm3": 4.58, "formation_energy_eV_per_atom": -0.554, "band_gap_eV": 0.0, "magnetic_order": "none"}, "structure": {"cell": {"a": 4.195}, "sites": [["La", "1a", 0, 0, 0], ["B", "6f", 0.2004, 0.5, 0.5]], "relaxed_in": "vdW-DF2", "starting_structure": "a measured one from the Crystallography Open Database", "before_relaxation": {"space_group": "Pm-3m", "cell": {"a": 4.157}, "sites": [["La", "1a", 0, 0, 0], ["B", "6f", 0.1985, 0.5, 0.5]]}}, "measured": ["Measured at an unlisted temperature: a = 4.157 Å (source paper unknown; COD 2104747). The relaxed volume is 2.8% larger. In the measured cell, the relaxed fractional coordinates put every atom within 0.01 Å of its measured place."], "notes_on_the_results": {"notes": ["Relaxed LaB₆: space group Pm-3m, 7 atoms in the primitive cell, 10.54 Å³ per atom, 4.58 g/cm³", "Neighbours: La has 24 B at 3.08 Å. B has 5 B (1 at 1.68 and 4 at 1.78 Å) and 4 La at 3.08 Å.", "Formation energy: −0.554 eV per atom, from double hcp La (space group P6_3/mmc) and α-rhombohedral B (space group R-3m).", "Magnetism: no moments survive from a start with parallel spins.", "Band gap (vdW-DF2): none, so it is a metal. The density of states at the Fermi level, averaged over about 0.1 eV, is 0.14 per eV per atom."]}, "run_times": {"this_calculation": ["VASP, vdW-DF2 single point, 2 runs (7 atoms): 19 s (54 k-points, spin-polarised, light settings) and 43 s (686 k-points) on 16 vCPUs (AMD EPYC).", "The learned potential PET-OMat, finite-difference Hessian to precondition DFT's relaxation (7 atoms): 15 s on 4 vCPUs (AMD EPYC).", "VASP, vdW-DF2 relaxation (7 atoms, 256 k-points, 4 steps): 69 s on 16 vCPUs (AMD EPYC).", "VASP, vdW-DF2 single point with band energies (7 atoms, 686 k-points, bands at 78 k-points): 38 s on 16 vCPUs (AMD EPYC).", "Together these used 46 vCPU-minutes."]}}